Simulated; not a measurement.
{"formula": "Cs2PdF6", "space_group": "Fm-3m", "property": "Seebeck coefficient against doping and temperature", "of": {"carriers": "electrons"}, "method": {"name": "Boltzmann equation at a constant relaxation time, on HSE06's bands with spin–orbit coupling, as our own script fitted them to its levels and r²SCAN's", "program": "The DFT code and BoltzTraP2 26.3.1", "known_error": "In our only tests with gaps over 1 eV in r²SCAN, on three oxides and TiCoSb, whose gaps reach 2.2 eV, it fell short of all 14 measured coefficients, typically by a third."}, "notes": ["BoltzTraP2 interpolated the bands from 21 k-points that symmetry leaves distinct, and misses further points near the edges by about 1 meV.", "Each mass is that of one parabolic band with as many electrons and the same conductivity or Seebeck coefficient.", "While one sign of carrier conducts, the coefficient depends on how the relaxation time changes with energy, and not on its length. The second set of values has scattering in proportion to the density of states, which in doped crystals missed measurements by more, nearly always falling short, and sometimes had the wrong sign.", "Doping only moves the Fermi level in the static crystal's bands, which is crude at 10²¹ per cm³. Phonon drag and polarons are left out, and whether the crystal can be so doped or so heated isn't calculated.", "The remaining notes are on the crystal's structure and ground state.", "In our tests on compounds of Rh, Ir, Pd, Pt or Au with oxygen or a halogen, the gap in r²SCAN was typically 30 to 50% narrower than HSE06's, which may itself be too wide."], "caution": "Some of these results are doubtful; see the notes after them.", "values": {"net_doping_per_cm3": [1e+18, 1e+19, 1e+20, 1e+21], "seebeck_coefficient_microvolt_per_K": {"300 K": [-728, -530, -333, -146], "600 K": [-789, -590, -392, -194], "900 K": [-813, -615, -416, -216]}, "seebeck_coefficient_with_scattering_by_density_of_states_microvolt_per_K": {"300 K": [-670, -471, -276, -102], "600 K": [-752, -554, -356, -161], "900 K": [-787, -589, -390, -191]}, "conductivity_over_relaxation_time_1e18_per_ohm_m_s": {"300 K": [0.0065, 0.065, 0.64, 5.5], "600 K": [0.004, 0.04, 0.4, 3.6], "900 K": [0.0027, 0.027, 0.26, 2.4]}, "fermi_level_above_the_conduction_band_bottom_eV": {"300 K": [-0.16, -0.1, -0.04, 0.03], "600 K": [-0.38, -0.26, -0.14, -0.02], "900 K": [-0.62, -0.44, -0.27, -0.08]}, "conductivity_mass_in_electron_masses": {"300 K": [4.4, 4.4, 4.4, 5.1], "600 K": [7.0, 7.0, 7.1, 7.9], "900 K": [11, 11, 11, 12]}, "seebeck_mass_in_electron_masses": {"300 K": [6.2, 6.2, 6.1, 5.9], "600 K": [4.9, 4.9, 4.9, 4.5], "900 K": [4.0, 4.0, 3.9, 3.7]}, "highest_power_factor_over_relaxation_time_1e10_W_per_m_K2_s": {"300 K": 12, "600 K": 13, "900 K": 11}, "doping_at_that_power_factor_per_cm3": {"300 K": 7e+20, "600 K": 1e+21, "900 K": 1e+21}, "seebeck_coefficient_at_that_power_factor_microvolt_per_K": {"300 K": -173, "600 K": -197, "900 K": -216}, "gap_of_these_bands_eV": 4.53}, "structure": {"cell": {"a": 9.012}, "sites": [["Cs", "8c", 0.25, 0.25, 0.25], ["Pd", "4a", 0, 0, 0], ["F", "24e", 0.213, 0, 0]], "relaxed_in": "r²SCAN", "starting_structure": "a measured one from the Crystallography Open Database"}, "ground_state": {"method": "r²SCAN", "program": "dft", "energy_above_hull_meV_per_atom": 0, "magnetic_order": "none"}, "notes_on_the_results": {"notes": ["The bands are r²SCAN's, corrected by a fit to HSE06's own levels at 19 k-points. Near the edges the fit misses a point that is left out of it by about 2 meV, on average.", "The bands have a gap of 4.53 eV, against a gap of 2.75 eV in r²SCAN with spin–orbit coupling.", "Within 0.3 eV of their bottom, the conduction bands have minima at X (3 valleys) and at L (one valley, 0.20 eV higher). Valleys with a barrier of under 15 meV between them count as one.", "The highest power factor is sought among the dopings of 10¹⁷ to 10²¹ per cm³ that give the coefficient the carriers' own sign, and leave the Fermi level within 0.5 eV of the gap. At 900 K it is still rising at one of those limits."]}, "run_times": {"this_property": ["r²SCAN+SOC single point with band energies, 3 runs (9 atoms, 4×4×4 k-mesh): from 10 s (bands at 2 k-points) to 21 s (bands at 16 k-points) on 4 vCPUs (Intel Xeon), summing to 45 s.", "r²SCAN+SOC single point with band energies (9 atoms, 4×4×4 k-mesh, bands at 43 k-points): 17 s on 16 vCPUs (Intel Xeon).", "Gaussian-process model of a hybrid's correction to the bands, 3 runs: 1 s each on 4 vCPUs (AMD EPYC), summing to 3 s.", "HSE06+SOC single point with band energies (9 atoms, 3×3×3 k-mesh, bands at 15 k-points, light settings): 66 s on 16 vCPUs (Intel Xeon).", "BoltzTraP2, band interpolation and Boltzmann transport (9 atoms, 5 bands, 21 irreducible k-points): 5 s on 4 vCPUs (AMD EPYC).", "BoltzTraP2, band interpolation and search for valleys (9 atoms, 5 bands, 21 irreducible k-points): 2 s on 4 vCPUs (AMD EPYC).", "Together these used 26 vCPU-minutes."]}}